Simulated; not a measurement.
{"formula": "Ga4BiAs3", "space_group": "Amm2", "property": "surface energy and work function", "of": {"face": "(0 1 0)", "terminations": ["Ga, with 2 As at 0.11 Å beneath it as cut", "Ga2BiAs, with Ga at 1.95 Å beneath it as cut"]}, "method": {"name": "r²SCAN+rVV10 on a slab", "program": "dft", "known_error": "In our r²SCAN tests, work functions were 0.2 eV too low on average and up to 0.7 (37 faces of 16 crystals), and five elements' mean surface energies within 21% of measurement; compounds' are untested."}, "notes": ["The surface stress is rough: in our test on one face of a metal, it went from 0.8 to 1.9 N/m with the mesh and the thickness.", "The cut breaks 6.3 Ga–As (2.43 to 2.53 Å) and 2.1 Ga–Bi (2.65 Å) bonds per nm², for the two new faces together.", "The slab's two sides differ, so its energy and stress are their means, and any pair of numbers is in the order of the terminations.", "The slab is bare and stoichiometric. A learned potential (PET-OMat) chose its cut and starting positions, from which r²SCAN+rVV10 relaxed it, with its middle held. A reconstruction may have been missed, and no other thickness was tried.", "The values leave out spin–orbit coupling."], "caution": "Some of these results are doubtful; see the notes after them.", "structure": {"cell": {"a": 4.104, "b": 8.231, "c": 11.665}, "sites": [["Ga", "2a", 0, 0, 0], ["Ga", "2a", 0, 0, 0.4841], ["Ga", "4e", 0.5, 0.2371, 0.2298], ["Bi", "2b", 0.5, 0, 0.8603], ["As", "2b", 0.5, 0, 0.3599], ["As", "4d", 0, 0.2495, 0.6109]], "relaxed_in": "r²SCAN+rVV10", "starting_structure": "a calculated one from the Alexandria database", "slab": {"atoms": 24, "thickness_A": 12.3, "surface_cell": {"a": 4.1, "b": 11.66, "gamma": 90.0}}}, "values": {"mean_surface_energy_J_per_m2": 0.67, "work_function_eV": null, "mean_tensile_surface_stress_averaged_over_directions_N_per_m": 0.6, "outer_atoms_move_out_from_slab_middle_A": [{"Ga": -0.47}, {"Ga": {"least": -0.67, "greatest": -0.42}, "Bi": 0.5, "As": 0.07}]}, "ground_state": {"method": "r²SCAN+rVV10", "program": "dft", "energy_above_hull_meV_per_atom": 61, "magnetic_order": "none"}, "notes_on_the_results": {"notes": ["The crystal has next to no gap, but the slab has one of 0.33 eV, and its Fermi level is taken at the middle of that. So its levels are unreliable, and aren't given as values.", "Another cut of this face gives 0.76 J/m².", "The remaining notes are on the crystal's structure and ground state.", "The ground state's bands, in r²SCAN+rVV10, touch or overlap only slightly, and that functional can close a real gap."]}, "run_times": {"this_property": ["The learned potential PET-OMat, first guess at the structure, which DFT may not use (8 atoms): 9 s on 4 vCPUs (Intel Xeon).", "The learned potential PET-OMat, screening and relaxations of candidate slabs, 3 runs (at most 112 atoms): from 41 s (1 face) to 3.1 min (13 faces) on 16 vCPUs, summing to 4.6 min.", "r²SCAN+rVV10 relaxation in a fixed cell, 5 runs (cell with vacuum): from 46 s (24 atoms, 36 k-points, 4 steps) to 92 s (32 atoms, 30 k-points, 6 steps) on 16 vCPUs (AMD EPYC), summing to 5.4 min.", "r²SCAN+rVV10 single point, 8 runs: from 22 s (8 atoms, 1,024 k-points) to 70 s (32 atoms, 56 k-points, cell with vacuum) on 16 vCPUs (AMD EPYC), summing to 6.7 min.", "r²SCAN+rVV10 single point with band energies, 2 runs (24 atoms, cell with vacuum): 65 s (64 k-points, bands at 13 k-points) and 78 s (70 k-points, bands at 21 k-points) on 16 vCPUs (AMD EPYC).", "Together these used 5.1 vCPU-hours.", "These runs were for 5 cuts of its faces together."]}}